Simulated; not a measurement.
{"formula": "HfNi3", "space_group": "P6_3/mmc", "property": "electric field gradients and quadrupole couplings", "method": {"name": "r²SCAN", "program": "our DFT code", "known_error": "In our tests on 74 crystals, 83 quadrupole couplings of various elements lay typically 10% from the measured ones, and within 25% four times in five, though small ones can be far off."}, "notes": ["The gradients are for atoms at rest. Vzz is the tensor's principal value of largest size. A coupling is the size of eQVzz/h, for the isotope's tabulated quadrupole moment Q (Stone, IAEA, INDC(NDS)-0833, 2021). A site's number counts its element's sites in the structure's order.", "Spin–orbit coupling is left out, which can move the gradients at and beside Hf. In our tests it moved some heavy elements' by next to nothing, and Bi's in Bi₂Se₃ by over half."], "caution": "Some of these results are doubtful; see the notes after them.", "values": {"sites": {"Hf1": {"Vzz_1e21_V_per_m2": -1.67, "asymmetry": 0.0, "Vzz_axis": "along c", "isotope": "177Hf", "quadrupole_coupling_size_MHz": 136, "highest_NQR_line_MHz": 29.1}, "Hf2": {"Vzz_1e21_V_per_m2": -2.5, "asymmetry": 0.0, "Vzz_axis": "along c", "isotope": "177Hf", "quadrupole_coupling_size_MHz": 204, "highest_NQR_line_MHz": 43.7}, "Hf3": {"Vzz_1e21_V_per_m2": -5.37, "asymmetry": 0.0, "Vzz_axis": "along c", "isotope": "177Hf", "quadrupole_coupling_size_MHz": 438, "highest_NQR_line_MHz": 93.8}, "Ni1": {"Vzz_1e21_V_per_m2": 2.85, "asymmetry": 0.89, "isotope": "61Ni", "quadrupole_coupling_size_MHz": 11.2, "highest_NQR_line_MHz": 6.28}, "Ni2": {"Vzz_1e21_V_per_m2": -2.71, "asymmetry": 0.86, "isotope": "61Ni", "quadrupole_coupling_size_MHz": 10.6, "highest_NQR_line_MHz": 5.92}, "Ni3": {"Vzz_1e21_V_per_m2": -3.82, "asymmetry": 0.33, "isotope": "61Ni", "quadrupole_coupling_size_MHz": 15.0, "highest_NQR_line_MHz": 7.61}}}, "structure": {"cell": {"a": 5.233, "c": 21.212}, "sites": [["Hf", "2b", 0, 0, 0.25], ["Hf", "4f", "1/3", "2/3", 0.0459], ["Hf", "4f", "1/3", "2/3", 0.6511], ["Ni", "6h", 0.4883, 0.9766, 0.25], ["Ni", "12k", 0.1553, 0.3106, 0.5513], ["Ni", "12k", 0.1679, 0.3358, 0.1496]], "relaxed_in": "r²SCAN", "starting_structure": "a calculated one from the Materials Project"}, "ground_state": {"method": "r²SCAN", "program": "our DFT code", "energy_above_hull_meV_per_atom": 0, "magnetic_order": "none"}, "notes_on_the_results": {"notes": ["At Hf1, a coarser mesh of k-points changes the gradient by 5%.", "At Hf2, a coarser mesh of k-points changes the gradient by 8%.", "At Hf3, a coarser mesh of k-points changes the gradient by 6%.", "The gradient at Ni1, Ni2 and Ni3 is less sure than the known error says. In our repeats of gradients over 0.3 × 10²¹ V/m² that passed our other checks, our DFT code's and VASP's sizes differed by over a quarter at 17 of 48 sites of Ni and 12 of 44 of Ir, against 4% of all others.", "At Ni1, Ni2 and Ni3, a coarser mesh of k-points may change the gradient by up to a quarter, or by 0.04 × 10²¹ V/m² where it is small.", "Where the asymmetry is near 1, Vzz's sign and axis say little."]}, "run_times": {"this_property": ["Our DFT code, r²SCAN single point with electric field gradients, 2 runs (40 atoms): 69 s (128 k-points) and 83 s (300 k-points) on 16 vCPUs (Intel Xeon)."]}}